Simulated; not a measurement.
{"formula": "CaMg8Ir4", "space_group": "I4/mmm", "property": "plasma frequency and Fermi velocity", "method": {"name": "r²SCAN", "program": "The DFT code and BoltzTraP2 26.3.1", "known_error": "In our tests on 28 metals, its plasma frequencies missed the measured ones by 13% in the median and were mostly too high, most of all in the magnets Fe and FeSn, at 1.7 and 2.6 times the measured."}, "notes": ["BoltzTraP2 interpolated the bands from 236 irreducible k-points. The sums over the Fermi surface are at 300 K, without spin–orbit coupling. The plasma frequency is Drude's, unscreened. All electrons are taken to have one mean free path λ, which isn't calculated. Correlations that make electrons heavier are left out."], "structure": {"cell": {"a": 9.134, "c": 5.7}, "sites": [["Ca", "2a", 0, 0, 0], ["Mg", "8i", 0.3271, 0, 0], ["Mg", "8j", 0.2737, 0.5, 0], ["Ir", "8f", 0.25, 0.25, 0.25]], "relaxed_in": "r²SCAN", "starting_structure": "a calculated one from the Alexandria database"}, "values": {"plasma_frequency_eV": 3.62, "rms_fermi_velocity_1e5_m_per_s": 4.66, "resistivity_times_mean_free_path_1e-16_ohm_m2": 19.6, "lowest_plasma_frequency_eV": 3.21, "highest_plasma_frequency_eV": 3.8, "resistivity_times_mean_free_path_along_best_axis_1e-16_ohm_m2": 18.3, "resistivity_times_mean_free_path_along_worst_axis_1e-16_ohm_m2": 22.8}, "ground_state": {"method": "r²SCAN", "program": "dft", "energy_above_hull_meV_per_atom": 36, "magnetic_order": "none"}, "notes_on_the_results": {"notes": ["The plasma frequency is 3.80 eV in the ab plane and 3.21 along c, with a root mean square of 3.62. On their own k-mesh, these sums have 0.42 states per eV and atom at the Fermi level.", "The resistivity times λ is 18.3 × 10⁻¹⁶ Ω m² in the ab plane and 22.8 along c, with a harmonic mean of 19.6."]}, "run_times": {"this_property": ["r²SCAN single point with band energies (13 atoms, 180 k-points, bands at 42 k-points): 18 s on 4 vCPUs (AMD EPYC).", "r²SCAN single point with band energies, 4 runs (13 atoms, 180 k-points): from 12 s (bands at 94 k-points) to 23 s (bands at 320 k-points) on 16 vCPUs (AMD EPYC), summing to 69 s.", "BoltzTraP2, band interpolation and Boltzmann transport, 3 runs (13 atoms, 10 bands): from 5 s (42 irreducible k-points) to 7 s (236 irreducible k-points) on 4 vCPUs (Intel Xeon), summing to 18 s.", "Together these used 21 vCPU-minutes."]}}